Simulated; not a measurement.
{"material": "amorphous SiO₂/largely crystalline HfO₂ with an oxide layer of 50% Sm and 50% V", "family": "dipole layers between amorphous silica and largely crystalline hafnia", "design": {"dopant": "Sm", "codopant": "V", "share": 50}, "added_cations_1e14_per_cm2": {"Sm": 3.63, "V": 3.63}, "method": "Learned potentials made this structure. NEP89 quenched the two films, and PET-MAD relaxed them, and then, with every mass set to 25 u, melted the middle of the stack at 5000 K, held it at 3200 K for 4.5 ps, cooled it to 1400 K in 9 ps and then to 100 K, and relaxed it. r²SCAN in our DFT code at 500 eV (PAW, Γ point, dipole correction) then relaxed it for up to 12 steps, towards 0.12 eV/Å. Atoms tagged 0 stayed where the potentials put them, and those tagged 2 moved as one body. The undoped stacks' and crystalline oxides' values were calculated beforehand in our DFT code, with the same PAW files. A threshold shift is the vacuum step of a blank, which is the same stack with a layer of HfO₂, less this stack's. The learned potential is poor for open 4f shells, so it melted Y in place of Sm, and only the DFT relaxation tells the two apart. There Sm is trivalent, with its 4f electrons held in the core, so their levels are left out of the gap.", "check_against_measurements": "This method missed its check: for six elements, differences between mean shifts were 0.32 V off, where 0.25 was allowed and predicting no change gives 0.44. That supports a large change's direction, and not its size. The other quantities are unchecked. No measured shift was compared for Sm. No measured shift was compared for V.", "limits": "There is no silicon channel, gate metal or fixed charge, and the layer was put at the interface by hand. The potentials have no explicit long-range electrostatics. PET-MAD's energies favour large dipoles more than r²SCAN's do, so it probably exaggerates differences between layers. The slab's free faces can set its gap. The melt's height is fixed by an assumed volume for each oxide, which the added thickness mostly repeats.", "note": "This is one small glass. Its step scatters from glass to glass by 0.6 to 1.2 V, depending on the layer, so only the mean of many is a prediction. A state's shares are as our DFT code divides it among the atoms, and another division would give other shares.", "caution": "Some of these results are doubtful; see the notes after them.", "zero_of_the_shifts": "The blank only adds HfO₂ to HfO₂, which should shift nothing, yet its vacuum step lies 0.26 ± 0.05 V from that of the stack with no layer, for an unknown cause. So the zero of these shifts is unsure by about that much, and those from the blank were mostly more negative than the measured ones. This layer's mean shift is negative from the blank and positive from the stack with no layer, so the calculation doesn't show which way it moves a threshold.", "threshold_shift_of_all_cells_V": {"mean": -0.241, "standard_error": 0.066, "cells": 127, "mean_from_the_stack_with_no_layer": 0.026}, "r2SCAN": {"vacuum_step_hafnia_less_silica_eV": -1.499, "slab_gap_eV": 2.343, "highest_filled_state_shares": {"O": 0.95, "Si": 0.0, "Hf": 0.05, "V": 0.0, "Sm": 0.0}, "lowest_empty_state_shares": {"O": 0.28, "Si": 0.0, "Hf": 0.03, "V": 0.67, "Sm": 0.01}, "threshold_shift_V": -0.145, "largest_force_left_eV_per_angstrom": 0.146, "dopants": {"Sm": {"effective_coordination_number": 5.16, "oxygen_bond_angstrom": 2.317, "share_of_its_oxygens_on_Si": 0.1, "share_of_its_oxygens_on_Hf": 0.7}, "V": {"effective_coordination_number": 3.87, "oxygen_bond_angstrom": 1.708, "share_of_its_oxygens_on_Si": 0.12, "share_of_its_oxygens_on_Hf": 0.62}}, "Si_O_Si_bridges": 46, "oxygens_on_one_Si": 4, "O_O_bonds": 0}, "structure_from_the_learned_potentials": {"cell_angstrom": [10.5, 10.5, 30.0], "elements": "O O O O O O Si Si Si O O O Si O Si Si Si Si O O O O O Si O O O Si O O Si O O O Si O O O Si O O Si O O O O O Si Si O Si O O O O O Si O O Si O Si O Si Si Si O O Si O O O O Hf Hf O Hf Hf O O Hf O O O Hf O O O O O O O Hf O Hf O O O O O Hf Hf O O O Hf Hf Hf O Hf O Hf O O O Hf O Hf O O O O O Hf O O O O O Hf O O Hf O Hf O O O Hf O O Hf Hf O O V V O O O O Sm O O V O O O O Sm O O O Sm V O Sm O", "tags": "110011000000110100011000011101011011011011000001000010111000010101010111122221121222212121222121212221222112111121121212212111122212111111112212111111111111111111111111", "positions_angstrom": [[0.417, 5.879, 12.25], [3.923, 5.082, 10.836], [2.245, 6.961, 6.142], [9.739, 0.756, 5.355], [0.142, 1.422, 10.871], [7.226, 10.224, 10.141], [4.377, 3.445, 6.923], [8.325, 4.834, 6.704], [2.793, 5.748, 7.07], [3.972, 4.904, 6.291], [1.731, 2.239, 8.994], [9.006, 8.667, 5.683], [4.859, 0.004, 12.256], [4.073, 9.196, 12.844], [6.05, 4.673, 8.932], [7.624, 0.325, 11.596], [5.438, 9.182, 6.76], [8.047, 7.608, 6.48], [8.058, 1.578, 7.126], [2.28, 2.565, 11.778], [3.682, 7.647, 10.755], [2.16, 9.079, 7.893], [0.265, 2.458, 6.932], [9.608, 6.411, 8.715], [4.755, 3.789, 8.484], [7.046, 3.846, 9.892], [4.87, 6.535, 12.784], [0.114, 10.37, 11.367], [3.973, 8.956, 6.084], [4.379, 9.14, 17.972], [6.451, 1.424, 7.004], [7.514, 1.948, 11.643], [3.979, 4.013, 13.186], [10.213, 9.863, 7.562], [10.038, 4.998, 11.239], [0.526, 4.009, 10.432], [1.187, 9.284, 5.485], [5.668, 6.163, 9.452], [3.222, 2.584, 13.095], [9.506, 5.06, 7.816], [9.35, 6.065, 10.243], [4.8, 5.01, 12.233], [5.422, 9.258, 8.403], [1.712, 4.614, 7.542], [3.032, 2.526, 6.81], [6.487, 8.022, 6.353], [5.645, 2.652, 6.292], [4.088, 6.385, 9.817], [9.346, 2.083, 6.266], [3.34, 6.514, 8.383], [2.411, 8.58, 6.357], [6.914, 4.845, 7.55], [3.945, 5.501, 15.674], [8.411, 7.38, 8.089], [0.474, 9.46, 10.046], [9.069, 10.21, 11.917], [1.222, 2.553, 10.521], [0.404, 7.352, 8.486], [8.251, 6.157, 5.767], [1.647, 2.975, 7.564], [6.047, 0.08, 6.2], [3.715, 7.639, 12.402], [5.942, 1.275, 8.537], [7.423, 3.544, 11.43], [10.173, 9.781, 5.941], [5.789, 10.443, 9.432], [8.738, 3.546, 5.782], [4.702, 0.113, 10.638], [0.667, 8.96, 8.506], [4.212, 1.301, 12.973], [1.082, 10.104, 12.606], [6.436, 10.348, 12.623], [3.311, 10.464, 15.676], [1.886, 4.259, 23.112], [8.883, 4.253, 23.118], [0.134, 0.118, 22.821], [0.139, 6.843, 24.214], [5.523, 10.401, 19.354], [5.54, 9.275, 20.946], [7.137, 5.368, 22.834], [8.81, 10.41, 19.133], [7.137, 0.119, 22.828], [5.388, 5.699, 24.645], [0.118, 2.839, 22.63], [3.635, 1.59, 24.213], [5.504, 1.381, 20.827], [1.884, 0.45, 24.631], [0.945, 6.623, 19.228], [5.383, 2.887, 24.598], [0.149, 1.07, 18.407], [1.894, 8.143, 24.577], [3.653, 8.092, 22.625], [0.13, 1.591, 24.213], [0.102, 3.842, 18.808], [3.644, 6.845, 24.213], [8.943, 9.271, 20.93], [8.89, 8.14, 24.591], [5.976, 6.18, 17.761], [1.89, 5.703, 24.637], [1.878, 2.889, 24.58], [5.389, 9.504, 23.109], [7.128, 7.92, 20.582], [8.886, 0.445, 24.638], [3.638, 0.119, 22.819], [5.394, 8.141, 24.588], [0.096, 2.679, 20.502], [4.328, 7.034, 16.976], [5.389, 4.254, 23.121], [5.104, 8.445, 15.603], [7.13, 2.627, 20.584], [3.798, 0.921, 19.054], [6.623, 2.52, 17.208], [5.38, 0.444, 24.636], [7.2, 9.175, 18.94], [5.845, 6.501, 20.58], [7.133, 1.591, 24.22], [8.252, 3.392, 16.702], [8.885, 9.504, 23.111], [1.62, 9.176, 20.844], [8.892, 5.697, 24.642], [3.643, 2.84, 22.632], [4.81, 3.22, 16.493], [3.641, 5.367, 22.828], [3.7, 2.355, 20.587], [8.778, 6.79, 20.112], [6.772, 3.803, 18.869], [8.69, 0.165, 16.977], [8.876, 2.888, 24.596], [7.131, 2.838, 22.635], [1.887, 9.508, 23.105], [7.08, 1.286, 18.848], [0.135, 5.365, 22.828], [5.198, 5.186, 19.346], [9.544, 5.374, 14.421], [0.454, 7.665, 17.067], [8.809, 3.96, 20.883], [1.773, 1.529, 20.522], [10.34, 8.942, 18.688], [1.948, 4.876, 19.018], [5.434, 3.89, 21.039], [0.133, 8.09, 22.628], [7.141, 6.844, 24.22], [0.064, 7.898, 20.506], [7.143, 8.089, 22.63], [8.963, 1.428, 20.492], [3.363, 3.909, 15.816], [0.456, 6.124, 14.005], [5.889, 0.637, 16.62], [0.303, 7.659, 14.954], [2.346, 7.63, 16.8], [6.266, 4.338, 12.233], [1.892, 9.222, 14.322], [3.688, 3.717, 19.178], [1.474, 5.058, 14.79], [4.706, 9.906, 16.367], [3.533, 6.172, 18.678], [8.846, 4.139, 11.902], [2.684, 2.648, 14.648], [10.47, 1.855, 15.589], [1.959, 10.316, 19.097], [0.739, 9.78, 16.336], [2.392, 7.382, 13.256], [9.92, 5.961, 17.122], [8.726, 5.1, 18.758], [10.272, 0.652, 16.713], [1.739, 4.132, 20.912], [10.329, 4.032, 16.023], [2.146, 4.001, 17.04]]}, "structure_after_r2SCAN": {"cell_angstrom": [10.5, 10.5, 30.0], "elements": "O O O O O O Si Si Si O O O Si O Si Si Si Si O O O O O Si O O O Si O O Si O O O Si O O O Si O O Si O O O O O Si Si O Si O O O O O Si O O Si O Si O Si Si Si O O Si O O O O Hf Hf O Hf Hf O O Hf O O O Hf O O O O O O O Hf O Hf O O O O O Hf Hf O O O Hf Hf Hf O Hf O Hf O O O Hf O Hf O O O O O Hf O O O O O Hf O O Hf O Hf O O O Hf O O Hf Hf O O V V O O O O Sm O O V O O O O Sm O O O Sm V O Sm O", "tags": "110011000000110100011000011101011011011011000001000010111000010101010111122221121222212121222121212221222112111121121212212111122212111111112212111111111111111111111111", "positions_angstrom": [[0.068, 5.702, 12.524], [3.834, 4.989, 10.803], [2.245, 6.961, 6.142], [9.739, 0.756, 5.355], [0.068, 1.402, 10.836], [7.252, 10.171, 10.099], [4.377, 3.445, 6.923], [8.325, 4.834, 6.704], [2.793, 5.748, 7.07], [3.972, 4.904, 6.291], [1.731, 2.239, 8.994], [9.006, 8.667, 5.683], [4.913, -0.142, 12.27], [4.206, 9.041, 12.86], [6.05, 4.673, 8.932], [7.621, 0.235, 11.571], [5.438, 9.182, 6.76], [8.047, 7.608, 6.48], [8.058, 1.578, 7.126], [2.305, 2.304, 11.694], [3.632, 7.557, 10.803], [2.16, 9.079, 7.893], [0.265, 2.458, 6.932], [9.608, 6.411, 8.715], [4.755, 3.789, 8.484], [7.017, 3.784, 9.851], [4.75, 6.35, 12.829], [0.094, 10.352, 11.346], [3.973, 8.956, 6.084], [3.886, 8.186, 18.093], [6.451, 1.424, 7.004], [7.426, 1.847, 11.624], [3.822, 3.825, 13.146], [10.213, 9.863, 7.562], [9.955, 4.907, 11.259], [0.582, 3.987, 10.566], [1.187, 9.284, 5.485], [5.645, 6.128, 9.512], [3.196, 2.351, 13.031], [9.506, 5.06, 7.816], [9.419, 6.046, 10.254], [4.654, 4.848, 12.23], [5.422, 9.258, 8.403], [1.712, 4.614, 7.542], [3.032, 2.526, 6.81], [6.487, 8.022, 6.353], [5.645, 2.652, 6.292], [4.047, 6.329, 9.839], [9.346, 2.083, 6.266], [3.34, 6.514, 8.383], [2.411, 8.58, 6.357], [6.914, 4.845, 7.55], [3.491, 4.619, 15.887], [8.411, 7.38, 8.089], [0.47, 9.448, 10.039], [9.068, 10.147, 11.918], [1.205, 2.489, 10.514], [0.404, 7.352, 8.486], [8.251, 6.157, 5.767], [1.647, 2.975, 7.564], [6.047, 0.08, 6.2], [3.683, 7.549, 12.458], [5.942, 1.275, 8.537], [7.309, 3.43, 11.387], [10.173, 9.781, 5.941], [5.804, 10.433, 9.426], [8.738, 3.546, 5.782], [4.747, 0.051, 10.656], [0.667, 8.96, 8.506], [4.299, 1.173, 12.988], [1.046, 10.065, 12.589], [6.495, 10.207, 12.622], [2.898, 9.612, 15.762], [1.326, 3.148, 23.281], [8.323, 3.141, 23.287], [-0.426, -0.994, 22.99], [-0.421, 5.731, 24.383], [5.015, 9.364, 19.548], [4.957, 8.186, 21.099], [6.577, 4.257, 23.003], [8.27, 9.334, 19.344], [6.577, -0.992, 22.996], [4.828, 4.587, 24.814], [-0.442, 1.728, 22.799], [3.075, 0.478, 24.382], [4.995, 0.303, 21.013], [1.324, -0.662, 24.8], [0.364, 5.496, 19.517], [4.823, 1.776, 24.767], [-0.417, 0.086, 18.716], [1.334, 7.031, 24.746], [3.093, 6.98, 22.794], [-0.43, 0.479, 24.382], [-0.379, 2.754, 18.939], [3.084, 5.733, 24.382], [8.371, 8.208, 21.116], [8.33, 7.028, 24.76], [5.464, 5.228, 17.998], [1.33, 4.591, 24.806], [1.318, 1.778, 24.749], [4.83, 8.393, 23.278], [6.545, 6.833, 20.759], [8.326, -0.667, 24.807], [3.079, -0.992, 22.988], [4.834, 7.029, 24.757], [-0.408, 1.564, 20.645], [3.835, 6.124, 17.265], [4.829, 3.142, 23.29], [4.6, 7.456, 15.763], [6.613, 1.562, 20.75], [3.332, -0.074, 19.189], [6.176, 1.476, 17.349], [4.821, -0.667, 24.805], [6.658, 8.114, 19.116], [5.295, 5.39, 20.792], [6.573, 0.479, 24.389], [7.796, 2.34, 16.836], [8.325, 8.392, 23.28], [1.069, 8.079, 21.02], [8.332, 4.586, 24.811], [3.083, 1.729, 22.801], [4.393, 2.28, 16.701], [3.081, 4.255, 22.998], [3.174, 1.298, 20.749], [8.21, 5.75, 20.34], [6.243, 2.735, 19.013], [8.271, -0.907, 17.141], [8.317, 1.776, 24.765], [6.571, 1.726, 22.804], [1.328, 8.397, 23.274], [6.577, 0.225, 18.994], [-0.424, 4.254, 22.997], [4.665, 4.112, 19.514], [8.89, 4.574, 14.51], [-0.068, 6.742, 17.225], [8.283, 2.87, 21.043], [1.278, 0.437, 20.7], [9.758, 7.862, 18.883], [1.406, 3.819, 19.194], [4.878, 2.797, 21.192], [-0.427, 6.978, 22.797], [6.582, 5.733, 24.389], [-0.498, 6.823, 20.709], [6.583, 6.977, 22.799], [8.406, 0.348, 20.707], [2.989, 3.037, 16.033], [-0.263, 5.487, 14.237], [5.485, -0.383, 16.662], [-0.292, 7.025, 15.157], [1.815, 6.654, 17.178], [6.129, 4.174, 12.197], [1.246, 8.818, 14.359], [3.135, 2.663, 19.329], [0.882, 4.511, 14.925], [4.248, 8.944, 16.458], [3.016, 5.131, 18.883], [8.747, 4.009, 11.794], [2.489, 2.221, 14.526], [10.12, 0.806, 15.774], [1.499, 9.176, 19.181], [0.433, 8.918, 16.781], [2.332, 7.324, 13.264], [9.474, 5.001, 17.237], [8.227, 4.075, 18.919], [9.822, -0.291, 17.001], [1.194, 3.029, 21.077], [9.864, 3.091, 16.04], [1.638, 3.05, 17.115]]}, "notes_on_the_results": {"known_limit": "Where our DFT code holds a lanthanide's 4f shell in the core, it uses pslibrary's PAW files with an added f projector. That projector was set by agreement with VASP, so a repeat in VASP isn't wholly independent. "}, "run_times": ["melt and quench of 2 cells with the learned potential PET-MAD, 64 runs (168 atoms): 2,203 to 5,305 s each on 4 vCPUs (AMD EPYC, Intel Xeon).", "r²SCAN relaxation in our DFT code, 128 runs (168 atoms): 153 to 782 s each on 16 vCPUs (AMD EPYC, Intel Xeon).", "HSE06 single point in our DFT code, 4 runs (168 atoms): 536 to 917 s each on 16 vCPUs (AMD EPYC)."]}